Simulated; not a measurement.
{"formula": "ScV2O6", "space_group": "Cm", "property": "Bader charges", "method": {"name": "r²SCAN+U (U = 1 eV on V), with Bader's analysis of the density", "program": "our DFT code", "known_error": "In our tests on over 100 crystals, our DFT code's and VASP's mean charges of an element differed by 0.01 e in the median, and by about 0.3 e at most, in perchlorates, where our DFT code's match a calculation with all the electrons."}, "notes": ["Sites are numbered by element in the order of the structure's list, and are given only where an element's atoms differ by 0.05 e or more.", "A Bader charge is not an oxidation state: in a salt it's usually smaller, and in an alloy it also counts how the atoms share the space.", "Our own script averages the atoms' charges, and gives any maximum of the density on a bond between two like atoms of a non-metal or metalloid to those atoms.", "The remaining notes are on the crystal's structure and ground state.", "r²SCAN+U can choose the wrong magnetic order, or give one to a crystal that really has none.", "A U can give moments to a compound with one d electron that really has none, as it does the metal SrVO₃, and VO₂, whose ions really pair."], "values": {"mean_charges_e": {"Sc": 2.15, "V": 2.28, "O": -1.12}, "charges_of_unlike_sites_e": {"V1": 2.36, "V2": 2.21, "O1": -1.2, "O2": -0.99, "O3": -1.2, "O4": -1.13, "O5": -1.1, "O6": -1.11}, "mean_basin_volumes_Å3": {"Sc": 8.9, "V": 6.7, "O": 13.1}}, "structure": {"cell": {"a": 9.473, "b": 3.617, "c": 6.552, "beta": 115.88}, "sites": [["Sc", "2a", 0, 0, 0], ["V", "2a", 0.1463, 0, 0.6026], ["V", "2a", 0.7835, 0, 0.3406], ["O", "2a", 0.2289, 0, 0.3635], ["O", "2a", 0.304, 0, 0.8501], ["O", "2a", 0.6087, 0, 0.0609], ["O", "2a", 0.6545, 0, 0.5391], ["O", "2a", 0.9271, 0, 0.2522], ["O", "2a", 0.9847, 0, 0.6646]], "relaxed_in": "r²SCAN+U (U = 1 eV on V)", "starting_structure": "a calculated one from the Alexandria database"}, "ground_state": {"method": "r²SCAN+U", "program": "our DFT code", "energy_above_hull_meV_per_atom": 52, "magnetic_order": "antiferromagnetic"}, "run_times": {"this_property": ["Our DFT code, r²SCAN+U single point with Bader charges (18 atoms, 200 k-points, spin-polarised): 39 s on 16 vCPUs (AMD EPYC)."]}}